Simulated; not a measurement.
{"formula": "SrLa2Si2", "space_group": "P4/mbm", "property": "electric field gradients and quadrupole couplings", "method": {"name": "r²SCAN", "program": "dft", "known_error": "In our tests on 74 crystals, 83 quadrupole couplings of various elements lay typically 10% from the measured ones, and within 25% four times in five, though small ones can be far off."}, "notes": ["The gradients are for atoms at rest. Vzz is the tensor's principal value of largest size. A coupling is the size of eQVzz/h, for the isotope's tabulated quadrupole moment Q (Stone, IAEA, INDC(NDS)-0833, 2021)."], "caution": "Some of these results are doubtful; see the notes after them.", "values": {"sites": {"Sr": {"Vzz_1e21_V_per_m2": 2.31, "asymmetry": 0.0, "isotope": "87Sr", "quadrupole_coupling_size_MHz": 17.1, "highest_NQR_line_MHz": 2.85}, "La": {"Vzz_1e21_V_per_m2": 10.6, "asymmetry": 0.39, "Vzz_axis": "at right angles to c", "isotope": "139La", "quadrupole_coupling_size_MHz": 53.0, "highest_NQR_line_MHz": 11.2}, "Si": {"Vzz_1e21_V_per_m2": 2.63, "asymmetry": 0.19}}}, "structure": {"cell": {"a": 8, "c": 4.555}, "sites": [["Sr", "2a", 0, 0, 0], ["La", "4h", 0.176, 0.676, 0.5], ["Si", "4g", 0.3934, 0.8934, 0]], "relaxed_in": "r²SCAN", "starting_structure": "a guess, made by putting other elements into another crystal's structure, and relaxing or resizing it with learned potentials"}, "ground_state": {"method": "r²SCAN", "program": "dft", "energy_above_hull_meV_per_atom": 18, "magnetic_order": "none"}, "notes_on_the_results": {"notes": ["At Sr and Si, a coarser mesh of k-points may change the gradient by up to a quarter, or by 0.04 × 10²¹ V/m² where it is small."]}, "run_times": {"this_property": ["r²SCAN single point with electric field gradients, 2 runs (10 atoms): 8 s (648 k-points) and 16 s (1,300 k-points) on 16 vCPUs (AMD EPYC)."]}}